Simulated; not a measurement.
{"step": "WHBr* → WH* + Br*", "face": "W(110)", "about": "Part of a network of reactions for the thermal atomic layer deposition of W on itself. The slab was cut from the crystal at rev-vdW-DF2's lattice (a = 3.172 Å), and is 6.7 Å thick, with its lowest 50% of atoms held. In rev-vdW-DF2's tests of this slab with Cl, CO and an adatom, a finer k-mesh than the energies' moved an energy of adsorption by up to 0.04 eV (2.1%), a wider cell (where the site was the same) by 0.010 eV (0.5%), and more held layers by 0.02 eV (0.8%), where the percentages are of those energies' mean size.", "method": "Plane-wave PAW DFT in our DFT code. rev-vdW-DF2 made the structures and vibrations, from starts that learned potentials proposed, and r²SCAN+rVV10, optB88-vdW and RPBE are single points on those structures. optB88-vdW is close kin to rev-vdW-DF2, so their agreement shows little, and RPBE has no dispersion, so it binds large fragments too weakly. A star marks what is adsorbed. Each fragment is alone in its cell on a clean face, where a film that grows is crowded and rough. Energies are electronic, with no zero-point energy unless they say so. The slab is W64, with its lowest 32 atoms held, in a cell of 1.14 nm² by 22.5 Å, with a dipole correction. Its k-mesh is 3×3 for structures and 3×3 for energies, which are extrapolated from a Gaussian smearing of 0.2 eV. Each energy had a search for lower electronic states. rev-vdW-DF2's also tested for a magnet, and the other methods have spin only where it found one. Wavenumbers are with the slab held still, so by the reduced mass the stretch of a bond to one of its atoms is too low, by up to about half where that atom is much the lighter. Reactants and products are each at their lowest found, and apart, from runs that aren't among those timed here. Atoms count as bonded within 1.22 times the sum of their covalent radii plus 0.1 Å, and hollows of different stacking aren't told apart.", "search": "The learned potential PET-MAD began 18 scans and 40 guesses with the bonds half made, and refined the lowest, which it also tried at 24 other places. Another learned potential climbed from 32 copies of the lowest tops. DFT tried 3 of the lowest paths, and a lower one may exist. Moves between sites and conformers are taken to be faster than the step. One calculator jumped between all these structures, which is the likely cause of any warning on its trajectory's energy.", "known_errors": ["Against 15 barriers of small molecules on Ru, Rh, Ir and NiAl, derived from measurements (three are those of functionals that match molecular beams, one of them RPBE), the mean absolute error was 0.41 eV (46% of the mean size) in rev-vdW-DF2, 0.50 (55%) in r²SCAN+rVV10, 0.35 (39%) in optB88-vdW and 0.16 (18%) in RPBE. On average rev-vdW-DF2 put the 7 from the gas 0.56 eV (77%) too low, the 5 splittings on the surface 0.29 eV (31%) too low and the 3 recombinations 0.28 eV (22%) too high. In rev-vdW-DF2, 29 differences between them of over 0.2 eV (0.87 on average) were 58% off, and 86% had the right sign. So rev-vdW-DF2 missed our pass mark (0.2 eV and 25%, with differences under 50% off and 85% right in sign). RPBE met it. Trends between faces are barely tested. No measured case had a halogen, a precursor or a large ligand, or was on Mo or a silicide.", "In all 26 whole reactions that were checked against tabulated enthalpies (of metal halides, carbonyls and RuO₄), all four methods put the way from the gaseous precursor to the film too far uphill, by a mean 1.6 to 1.9 eV a molecule (47% to 57% of the mean size). Their spread doesn't show this error, and how it's shared among the steps is unknown.", "A random 162 steps were searched again on PET-MAD alone, about three times as hard and from another seed. In rev-vdW-DF2 its top was over 0.1 eV lower (about 14% of a typical barrier) in 24, and that much higher in 11. Only 10 of the lower ones were converged saddles that lead to the products, and those were at most 0.5 eV lower.", "As a test of the program alone, VASP made r²SCAN+rVV10 single points on the same structures for 1099 steps of smaller fragments without spin. Its barriers differed from our DFT code's by a mean 0.004 eV (0.6% of their mean size), and by at most 0.03."], "outcome": "The top is a saddle that was converged on DFT's forces, with a negative curvature along its mode. DFT relaxations from its two sides gave the structures before and after it. Those could stop at 0.05 eV/Å, so either may be a shelf and no true minimum.", "top_above_the_reactants_eV": {"rev-vdW-DF2": 0.43, "r²SCAN+rVV10": 0.42, "optB88-vdW": 0.46, "RPBE": 0.53, "range": "0.11 eV, 24% of their mean size (0.04 eV without RPBE)"}, "reaction_energy_eV": {"rev-vdW-DF2": 0.26, "r²SCAN+rVV10": 0.25, "optB88-vdW": 0.31, "RPBE": 0.36, "range": "0.11 eV, 37% of their mean size (0.06 eV without RPBE)", "signs": "agree"}, "rates": {"about": "By transition-state theory, at kT/h over the highest in free energy of the top and the two sides, with no tunnelling, diffusion or count of equivalent paths. Where two fragments meet, a constant is per site, and is to be multiplied by both coverages. The adsorbate's atoms vibrate harmonically on a rigid slab, with imaginary modes and those under 50 cm⁻¹ raised to that, which understates the entropy of what is loosely bound.", "°C": [200, 300, 400], "forward": {"rev-vdW-DF2_zero_point_change_to_the_top_eV": -0.02, "rev-vdW-DF2_prefactor_over_the_top_at_300_°C_per_s": "3.6e+12", "log10_rate_constant_per_s": {"rev-vdW-DF2": [8.2, 9.0, 9.5], "r²SCAN+rVV10": [8.2, 9.0, 9.6], "optB88-vdW": [7.9, 8.7, 9.3], "RPBE": [7.0, 8.0, 8.7], "range": [1.2, 1.0, 0.9], "range_without_RPBE": [0.3, 0.3, 0.3]}}, "backward": {"rev-vdW-DF2_zero_point_change_to_the_top_eV": 0.01, "rev-vdW-DF2_prefactor_over_the_top_at_300_°C_per_s": "3.3e+12", "log10_rate_constant_per_s": {"rev-vdW-DF2": [10.7, 11.0, 11.3], "r²SCAN+rVV10": [10.6, 11.0, 11.2], "optB88-vdW": [10.9, 11.2, 11.4], "RPBE": [10.6, 11.0, 11.2], "range": [0.3, 0.2, 0.2], "range_without_RPBE": [0.3, 0.2, 0.2]}}}, "in_rev-vdW-DF2": {"apart": {"WHBr*": "W to 4 W; Br to 1 W; H to 1 W", "WH*": "W to 4 W; H to 1 W", "Br*": "Br to 3 W"}, "along_the_path": {"before": {"eV_against_the_top_on_the_structures_mesh": -0.44, "parting_W1–Br2_Å": 2.53, "bonded": "W to 4 W; Br to 1 W; H to 1 W"}, "top": {"eV_against_the_top_on_the_structures_mesh": 0.0, "parting_W1–Br2_Å": 2.98, "bonded": "W to 4 W; Br to 3 W; H to 1 W"}, "after": {"eV_against_the_top_on_the_structures_mesh": -0.04, "parting_W1–Br2_Å": 3.76, "bonded": "W to 4 W; Br to 3 W; H to 1 W"}}, "at_the_top": {"bonds_to_the_slab_Å": {"W1–W(s)": [2.45, 2.54, 2.77, 2.95], "Br2–W(s)": [2.76, 2.83, 3.01], "H3–W(s)": [1.91]}, "own_bonds_Å": {"W1–Br2": 2.98, "W1–H3": 1.82}, "bader_charge_e": -0.75, "bader_charges_e": {"W1": 0.18, "Br2": -0.52, "H3": -0.41}, "work_function_eV": {"clean": 5.02, "with_it": 4.53}, "d_band_centre_of_the_bonded_atoms_when_clean_eV": 0.0, "largest_move_of_a_slab_atom_Å": 0.15, "wavenumbers_cm-1": "34i 47 62 102 134 181 462 1209 1420", "structure_Å": "W1 0.00 0.00 1.89; Br2 1.49 -2.54 2.34; H3 -1.35 1.22 1.97; W(s) 1.80 -1.03 0.05; W(s) 0.90 1.50 0.05; W(s) -1.01 -1.12 -0.04; W(s) -1.84 1.50 0.14; W(s) 2.74 -3.66 0.05; W(s) -0.05 -3.70 0.02"}}, "run_times": ["a search for a fragment's poses with the learned potential PET-MAD (67 atoms): 106 s on 16 vCPUs (AMD EPYC).", "a search for a step's saddles with the learned potential PET-MAD (67 atoms): 334 s on 16 vCPUs (AMD EPYC).", "rev-vdW-DF2 search for a saddle and its ends in our DFT code, with the learned potential PET-MAD choosing the steps (67 atoms): 3,538 s on 16 vCPUs (Intel Xeon).", "rev-vdW-DF2 relaxation of a slab in our DFT code (64 atoms): 78 s on 16 vCPUs (Intel Xeon).", "rev-vdW-DF2 single point on a slab in our DFT code, with a search for lower electronic states, 3 runs (64 to 67 atoms): 35 to 337 s each on 16 vCPUs (AMD EPYC).", "r²SCAN+rVV10 single point on a slab in our DFT code, with a search for lower electronic states, 2 runs (64 to 67 atoms): 196 to 285 s each on 16 vCPUs (Intel Xeon).", "optB88-vdW single point on a slab in our DFT code, with a search for lower electronic states, 2 runs (64 to 67 atoms): 42 to 75 s each on 16 vCPUs (AMD EPYC).", "RPBE single point on a slab in our DFT code, with a search for lower electronic states, 2 runs (64 to 67 atoms): 36 to 42 s each on 16 vCPUs (AMD EPYC).", "searches for saddles and their ends with a learned potential, and not DFT (67 atoms): 5 s on one shared H100.", "rev-vdW-DF2 force constants of an adsorbate by finite differences in our DFT code (67 atoms): 361 s on 16 vCPUs (AMD EPYC)."]}